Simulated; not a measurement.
{"formula": "Zr2GeSiSe2", "space_group": "P-4m2", "property": "plasma frequency and Fermi velocity", "method": {"name": "r²SCAN", "program": "The DFT code and BoltzTraP2 26.3.1", "known_error": "In our tests on 28 metals, its plasma frequencies missed the measured ones by 13% in the median and were mostly too high, most of all in the magnets Fe and FeSn, at 1.7 and 2.6 times the measured."}, "caution": "Some of these results are doubtful; see the notes after them.", "structure": {"cell": {"a": 3.667, "c": 8.456}, "sites": [["Zr", "2g", 0, 0.5, 0.2565], ["Ge", "1a", 0, 0, 0], ["Si", "1b", 0.5, 0.5, 0], ["Se", "2g", 0, 0.5, 0.6249]], "relaxed_in": "r²SCAN", "starting_structure": "a calculated one from the Open Quantum Materials Database"}, "values": {"plasma_frequency_eV": null, "rms_fermi_velocity_1e5_m_per_s": null, "resistivity_times_mean_free_path_1e-16_ohm_m2": null}, "ground_state": {"method": "r²SCAN", "program": "dft", "energy_above_hull_meV_per_atom": 5, "magnetic_order": "none"}, "notes_on_the_results": {"notes": ["The sums over the Fermi surface are at 300 K, without spin–orbit coupling. The plasma frequency is Drude's, unscreened. All electrons are taken to have one mean free path λ, which isn't calculated. Correlations that make electrons heavier are left out. The figures below failed a check, so they are only a guide, and aren't given as values.", "The plasma frequency is 2.34 eV in the ab plane and 1.10 along c, with a root mean square of 2.01. The root-mean-square velocity is 5.48 × 10⁵ m/s. On their own k-mesh, these sums have 0.098 states per eV and atom at the Fermi level.", "The resistivity times λ is 56.2 × 10⁻¹⁶ Ω m² in the ab plane and 171 along c, with a harmonic mean of 72.4.", "These figures aren't quite converged: between the two densest k-meshes that were used, the lowest, the middle and the highest plasma frequency differ by 0.01, 0.13 and 0.13 eV, and their root mean square by 5%.", "These figures fail our check of the slopes at some points, where the interpolated ones are about 7% too shallow."]}, "run_times": {"this_property": ["r²SCAN single point with band energies, 2 runs (6 atoms, 384 k-points): 13 s (bands at 75 k-points) and 15 s (bands at 180 k-points) on 4 vCPUs (AMD EPYC).", "r²SCAN single point with band energies, 18 runs (6 atoms, 384 k-points): from 9 s (bands at 320 k-points) to 30 s (bands at 2,479 k-points) on 16 vCPUs (AMD EPYC), summing to 5.7 min.", "BoltzTraP2, band interpolation and Boltzmann transport, 5 runs (6 atoms, 3 bands): from 4 s (180 irreducible k-points) to 74 s (2,736 irreducible k-points) on 4 vCPUs (AMD EPYC), summing to 1.7 min.", "BoltzTraP2, band interpolation and Boltzmann transport, 2 runs (6 atoms, 3 bands): 5.0 min (7,436 irreducible k-points) and 26 min (15,246 irreducible k-points) on 32 vCPUs (AMD EPYC).", "Together these used 18 vCPU-hours."]}}